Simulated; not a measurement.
{"formula": "Zr3Zn2In", "space_group": "P4/mmm", "property": "electric field gradients and quadrupole couplings", "method": {"name": "r²SCAN", "program": "dft", "known_error": "In our tests on 74 crystals, 83 quadrupole couplings of various elements lay typically 10% from the measured ones, and within 25% four times in five, though small ones can be far off."}, "notes": ["The gradients are for atoms at rest. Vzz is the tensor's principal value of largest size. A coupling is the size of eQVzz/h, for the isotope's tabulated quadrupole moment Q (Stone, IAEA, INDC(NDS)-0833, 2021). A site's number counts its element's sites in the structure's order.", "Spin–orbit coupling is left out, which can move the gradients at and beside In. In our tests it moved some heavy elements' by next to nothing, and Bi's in Bi₂Se₃ by over half."], "caution": "Some of these results are doubtful; see the notes after them.", "structure": {"cell": {"a": 3.138, "c": 11.891}, "sites": [["Zr", "1a", 0, 0, 0], ["Zr", "2g", 0, 0, 0.3142], ["Zn", "2h", 0.5, 0.5, 0.1575], ["In", "1d", 0.5, 0.5, 0.5]], "relaxed_in": "r²SCAN", "starting_structure": "a guess, made by putting other elements into a known structure and scaling its cell"}, "values": {"sites": {"Zr1": {"Vzz_1e21_V_per_m2": 0.43, "asymmetry": 0.0, "isotope": "91Zr", "quadrupole_coupling_size_MHz": 1.83, "highest_NQR_line_MHz": 0.549}, "Zr2": {"Vzz_1e21_V_per_m2": 3.81, "asymmetry": 0.0, "isotope": "91Zr", "quadrupole_coupling_size_MHz": 16.2, "highest_NQR_line_MHz": 4.87}, "Zn": {"Vzz_1e21_V_per_m2": -2.35, "asymmetry": 0.0, "isotope": "67Zn", "quadrupole_coupling_size_MHz": 6.93, "highest_NQR_line_MHz": 2.08}, "In": {"Vzz_1e21_V_per_m2": -11.0, "asymmetry": 0.0, "Vzz_axis": "along c", "isotope": "115In", "quadrupole_coupling_size_MHz": 206, "highest_NQR_line_MHz": 34.4}}}, "ground_state": {"method": "r²SCAN", "program": "dft", "energy_above_hull_meV_per_atom": 39, "magnetic_order": "none"}, "notes_on_the_results": {"notes": ["By Löwdin's projections, In's p orbital along the axis of Vzz holds 0.96 electrons, and the two across it 0.75 each on average. These counts move charge from anions to cations, so they compare only between sites with like neighbours, and to about 0.03 electron. In our tests such counts followed large changes of a gradient, but not always those of about 10%.", "At Zr1, Zr2 and Zn, a coarser mesh of k-points may change the gradient by up to a quarter, or by 0.04 × 10²¹ V/m² where it is small."]}, "run_times": {"this_property": ["r²SCAN single point with electric field gradients (6 atoms, 3,380 k-points): 14 s on 16 vCPUs (Intel Xeon).", "r²SCAN single point with electric field gradients (6 atoms, 1,568 k-points): 25 s on 4 vCPUs (Intel Xeon).", "r²SCAN single point (6 atoms, 726 k-points): 41 s on 4 vCPUs (Intel Xeon).", "Together these used 8.1 vCPU-minutes."]}}